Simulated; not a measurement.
{"formula": "NbS2", "space_group": "P1", "property": "one free layer's structure and bands, and the energy to peel it off the crystal", "of": {"layer": "kind 1 of 3"}, "method": {"name": "r²SCAN+rVV10", "program": "dft", "known_error": "In our tests its exfoliation energies lay within the wide scatter of measurements for three crystals and 35% under the one measurement for a fourth, and of gapless layers only graphene has been compared, whose work function it put 0.3 eV too low."}, "notes": ["The layer's values leave out spin–orbit coupling.", "The crystal has layers of more than one kind, which stay unlike when they are free, so the energies and the spacing are their means.", "The shortest contact between the crystal's layers is S–S.", "The layer was relaxed with about 14 Å of vacuum between its images, keeping its symmetry, and wasn't tested for distortions or unstable vibrations. Its cell is converged to about 0.3% by its stress, with any steps made between relaxations in fixed cells.", "The space group and the ground state are the bulk crystal's, as are the sizes of the errors in the later notes, though their warnings about the method hold for the layer too.", "The remaining notes are on the crystal's structure and ground state.", "r²SCAN+rVV10 can give a metal moments that are too large, or that the real one lacks, and can choose the wrong order."], "caution": "Some of these results are doubtful; see the notes after them.", "values": {"exfoliation_energy_meV_per_Å2": 22.7, "exfoliation_energy_meV_per_atom": 74, "exfoliation_energy_from_a_better_stacking_meV_per_Å2": 24.6, "layer_band_gap_eV": 0.0, "layer_states_at_fermi_level_per_eV_per_atom": 0.64, "layer_work_function_eV": 5.45, "layer_magnetic_order": "none", "layer_thickness_between_outermost_nuclei_Å": 3.05, "layer_strain_when_freed_percent": 0.5, "layer_spacing_in_the_crystal_Å": 6.09, "shortest_contact_between_layers_Å": 3.55}, "structure": {"free_layer": {"layer_group_in_its_standard_setting": "p-3m1", "cell": {"a": 3.378, "b": 3.378, "gamma": 120.0}, "columns": ["element", "x", "y", "height_Å"], "atoms": [["Nb", 0.0, 0.0, 0.0], ["S", 0.3333, 0.6667, -1.527], ["S", 0.6667, 0.3333, 1.527]], "relaxed_in": "r²SCAN+rVV10"}, "bulk_crystal": {"cell": {"a": 3.362, "b": 3.36, "c": 18.369, "alpha": 84.68, "beta": 89.92, "gamma": 60.01}, "sites": [["Nb", "1a", 0, 0, 0], ["Nb", "1a", 0.2126, 0.5554, 0.6661], ["Nb", "1a", 0.446, 0.1077, 0.332], ["S", "1a", 0.519, -0.0554, 0.5823], ["S", "1a", 0.306, 0.3895, 0.9159], ["S", "1a", 0.9067, 0.1658, 0.7502], ["S", "1a", 1.0831, 0.8322, 0.2472], ["S", "1a", 1.1386, 0.7183, 0.417], ["S", "1a", 0.6937, 0.6108, 0.0839]], "relaxed_in": "r²SCAN+rVV10", "starting_structure": "a calculated one from the Materials Project"}}, "ground_state": {"method": "r²SCAN+rVV10", "program": "dft", "energy_above_hull_meV_per_atom": 32, "magnetic_order": "antiferromagnetic"}, "notes_on_the_results": {"notes": ["Those differ slightly, which adds to the error of any difference between the runs, and can by itself fail a check.", "By an estimate from runs of rigid layers, the crystal would gain 1.9 meV/Å² by sliding its layers to another stacking.", "The crystal has moments, but this kind of layer has none when it's free.", "The remaining notes are on the crystal's structure and ground state.", "The crystal's relaxation moved far from the starting structure.", "The crystal's structure is within 0.1 Å of space group R3m.", "The crystal lies 32 meV per atom above another structure of this formula, one from the Materials Project in space group P6_3/mmc."]}, "run_times": {"this_property": ["r²SCAN+rVV10 single point, 23 runs (spin-polarised): from 21 s (12 atoms, 85 k-points, cell with vacuum) to 8.6 min (36 atoms, 340 k-points) on 16 vCPUs (AMD EPYC), summing to 2.1 h.", "r²SCAN+rVV10 single point, 3 runs (cell with vacuum): from 7 s (3 atoms, 256 k-points) to 22 s (12 atoms, 27 k-points, spin-polarised) on 4 vCPUs (AMD EPYC), summing to 36 s.", "r²SCAN+rVV10 relaxation in a fixed cell, 12 runs (12 atoms, 85 k-points, cell with vacuum): from 10 s (4 steps) to 23 s (spin-polarised, 5 steps) on 16 vCPUs (AMD EPYC), summing to 3.1 min.", "r²SCAN+rVV10 single point with band energies, 2 runs (3 atoms, 256 k-points, bands at 168 k-points, cell with vacuum): 11 s each on 4 vCPUs (AMD EPYC).", "r²SCAN+rVV10 single point with band energies, 2 runs (12 atoms, 27 k-points, spin-polarised, cell with vacuum): 22 s (bands at 32 k-points) and 23 s (bands at 63 k-points) on 16 vCPUs (AMD EPYC).", "HSE06 single point with band energies, 3 runs (10 k-points, spin-polarised): from 28 s (12 atoms, bands at 4 k-points, cell with vacuum) to 3.9 min (36 atoms, bands at 8 k-points) on 32 vCPUs (AMD EPYC), summing to 5.3 min.", "PBEsol+U single point, 7 runs (6 k-points, spin-polarised): from 8 s (12 atoms, cell with vacuum) to 42 s (36 atoms) on 4 vCPUs (AMD EPYC), summing to 3.7 min.", "HSE06 single point (12 atoms, 10 k-points, spin-polarised, cell with vacuum): 17 s on 32 vCPUs (AMD EPYC).", "HSE06 single point with band energies (36 atoms, 10 k-points, bands at 8 k-points, spin-polarised): 27 min on 32 vCPUs (AMD EPYC).", "PBEsol+U search for the lowest filling of the orbitals (36 atoms, 6 k-points, spin-polarised, light settings): 4.3 min on 4 vCPUs (AMD EPYC).", "Together these used 53 vCPU-hours."]}}